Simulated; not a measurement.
{"formula": "Sr8Bi5As", "space_group": "I-4", "property": "electric field gradients and quadrupole couplings", "method": {"name": "r²SCAN+rVV10", "program": "dft", "known_error": "In our tests on 74 crystals, 83 quadrupole couplings of various elements lay typically 10% from the measured ones, and within 25% four times in five, though small ones can be far off."}, "notes": ["The gradients are for atoms at rest. Vzz is the tensor's principal value of largest size. A coupling is the size of eQVzz/h, for the isotope's tabulated quadrupole moment Q (Stone, IAEA, INDC(NDS)-0833, 2021, and for Bi arXiv:2503.19488). A site's number counts its element's sites in the structure's order. The gradients are calculated with harder PAW data than usual, which can change the gradients at elements other than Bi by about a tenth.", "Spin–orbit coupling is left out, which can move the gradients at and beside Bi. In our tests it moved some heavy elements' by next to nothing, and Bi's in Bi₂Se₃ by over half."], "caution": "Some of these results are doubtful; see the notes after them.", "structure": {"cell": {"a": 9.964, "c": 10.049}, "sites": [["Sr", "8g", 0.0696, 0.1912, 0.3018], ["Sr", "8g", 0.073, 0.3275, 0.9555], ["Bi", "2a", 0, 0, 0], ["Bi", "8g", 0.1223, 0.2512, 0.6289], ["As", "2c", 0, 0.5, 0.25]], "relaxed_in": "r²SCAN+rVV10", "starting_structure": "a calculated one from the Alexandria database"}, "values": {"sites": {"Sr1": {"Vzz_1e21_V_per_m2": 2.01, "asymmetry": 0.79, "isotope": "87Sr", "quadrupole_coupling_size_MHz": 14.8, "highest_NQR_line_MHz": 2.34}, "Sr2": {"Vzz_1e21_V_per_m2": -2.12, "asymmetry": 0.1, "isotope": "87Sr", "quadrupole_coupling_size_MHz": 15.7, "highest_NQR_line_MHz": 2.61}, "Bi1": {"Vzz_1e21_V_per_m2": 13.6, "asymmetry": 0.0, "Vzz_axis": "along c", "isotope": "209Bi", "quadrupole_coupling_size_MHz": 138, "highest_NQR_line_MHz": 23.1}, "Bi2": {"Vzz_1e21_V_per_m2": -17.7, "asymmetry": 0.82, "Vzz_axis": "at 28° to its shortest bond (to Sr)", "isotope": "209Bi", "quadrupole_coupling_size_MHz": 180, "highest_NQR_line_MHz": 28.4}, "As": {"Vzz_1e21_V_per_m2": 4.75, "asymmetry": 0.0, "isotope": "75As", "quadrupole_coupling_size_MHz": 35.7, "highest_NQR_line_MHz": 17.9}}}, "ground_state": {"method": "r²SCAN+rVV10", "program": "dft", "energy_above_hull_meV_per_atom": 35, "magnetic_order": "none"}, "notes_on_the_results": {"notes": ["By Löwdin's projections, Bi1's p orbital along the axis of Vzz holds 1.26 electrons, and the two across it 1.29 each on average; Bi2's p orbital along the axis of Vzz holds 1.33 electrons, and the two across it 1.27 each on average. These counts move charge from anions to cations, so they compare only between sites with like neighbours, and to about 0.03 electron. In our tests an imbalance of under 0.2 electron followed the gradient poorly.", "At Sr1, Sr2 and As, a coarser mesh of k-points may change the gradient by up to a quarter, or by 0.04 × 10²¹ V/m² where it is small.", "Where the asymmetry is near 1, Vzz's sign and axis say little.", "The remaining notes are on the crystal's structure and ground state.", "The ground state's Fermi level lies about 0.6 eV below a gap of about 1.3 eV, with 2 holes between them for every 14 atoms.", "Spin–orbit coupling takes the ground state's density of states at the Fermi level from 0.75 to 0.37 per eV per atom. So large a change may come from a sharp peak, and is then unreliable."]}, "run_times": {"this_property": ["r²SCAN+rVV10 single point with electric field gradients, 2 runs (14 atoms, 800 eV cutoff): 51 s (192 k-points) and 1.8 min (500 k-points) on 16 vCPUs (AMD EPYC).", "r²SCAN+rVV10 single point (14 atoms, 192 k-points): 34 s on 16 vCPUs (AMD EPYC).", "Together these used 51 vCPU-minutes."]}}